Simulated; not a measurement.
{"formula": "Li2NiPdH6", "space_group": "Fm-3m", "property": "orbital make-up of the electronic states", "method": {"name": "r²SCAN, with Löwdin's projections of the states", "program": "our DFT code", "known_error": "In our tests on 61 crystals, our DFT code and VASP agreed within 0.05 eV on a centre and 1 point on a share nine times in ten, but another choice of orbitals often changes a share by 10 to 60% of itself, and typically moves a centre by 0.1 eV, or by 0.3 for an early metal's d and 0.7 for a metal's p."}, "notes": ["Our DFT code projects the states on free atoms' orbitals, made orthogonal by Löwdin's method, and our own script averages over energy, so counts and shares are approximate.", "A shell's centre is the mean energy of the middle 80% of its filled states, over all its element's atoms, and its marks are the means around their 10% and 90% points. Its count includes its share of the bonds, so a formally empty shell has one too.", "Energies are from the Fermi level, and states are counted down to −12 eV. A shell may have gaps between its marks, so its centre is a mean and needn't be a level. Weight in a distant band can pull a mark far out, and the centre too.", "Densities of states are of both spins, and are converged to about 5%, except beside narrow peaks and in dips. Those at the Fermi level are averaged over about 0.1 eV, so beside a steep edge they take in its tail.", "The rest of the states lies in shells that aren't named, such as most elements' outer s, or in no orbital, as between the atoms. Most metals' empty p shells aren't projected on, so their neighbours' counts and shares take in part of that weight."], "values": {"filled_shells": {"Ni 3d": {"electrons_per_atom": 8.9, "centre_eV": -2.68, "lower_mark_eV": -5.4, "upper_mark_eV": -1.8}, "Pd 4d": {"electrons_per_atom": 9.3, "centre_eV": -4.13, "lower_mark_eV": -6.8, "upper_mark_eV": -2.1}, "H 1s": {"electrons_per_atom": 1.3, "centre_eV": -5.9, "lower_mark_eV": -8.6, "upper_mark_eV": -2.3}}, "states_at_the_fermi_level_per_eV_per_atom": 0.12, "mean_states_per_eV_per_atom_in_ranges_from_the_fermi_level": {"−1.5 to 0 eV": 0.13, "−0.3 to 0 eV": 0.13, "0 to 0.3 eV": 0.12, "0 to 1.5 eV": 0.11}, "shares_at_the_fermi_level_percent": {"H 1s": 38, "Ni 3d": 24, "Pd 4d": 21, "the rest": 16}, "states_at_the_fermi_level_per_eV_per_atom_of_its_element": {"Ni 3d": 0.29, "Pd 4d": 0.25, "H 1s": 0.077}}, "structure": {"cell": {"a": 6.702}, "sites": [["Li", "8c", 0.25, 0.25, 0.25], ["Ni", "4a", 0, 0, 0], ["Pd", "4b", 0.5, 0.5, 0.5], ["H", "24e", 0.2372, 0, 0]], "relaxed_in": "r²SCAN", "starting_structure": "a calculated one from the Open Quantum Materials Database"}, "ground_state": {"method": "r²SCAN", "program": "our DFT code", "energy_above_hull_meV_per_atom": 7, "magnetic_order": "none"}, "notes_on_the_results": {"notes": ["Within 1.5 eV of the Fermi level the density of states, per eV and atom and averaged over about 0.1 eV, is highest (0.16) at the lower end of that range. Within 1.5 eV of the Fermi level it is lowest (0.077) at +0.45 eV.", "The remaining notes are on the crystal's structure and ground state.", "The crystal's relaxation began in space group R-3 with 10 atoms in the primitive cell, and ended within 0.03 Å of the higher symmetry of space group Fm-3m."]}, "run_times": {"this_property": ["Our DFT code, r²SCAN single point with density of states (10 atoms, 9×9×9 k-mesh, 17×17×17 k-mesh for the density of states): 12 s on 16 vCPUs (Intel Xeon)."]}}